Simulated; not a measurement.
{"formula": "Ca2La2MgTi3O12", "space_group": "P1", "property": "elastic stiffness", "method": {"name": "r²SCAN, from the stresses under strains of about 1% with the atoms relaxed, at 0 K", "program": "dft", "known_error": "In our tests of r²SCAN on semiconductors and insulators without moments, the bulk modulus was typically 6% from the measured one (167 crystals), and the shear modulus 4%, mostly too high (57)."}, "notes": ["The constants are the independent ones, in Voigt's notation, with x along a and y in the plane of a and b.", "The first three moduli are a polycrystal's, as Hill's means of Reuss's and Voigt's bounds, and they give the sound speeds and the Debye temperature. The hydrostatic bulk modulus is a single crystal's, in the limit of zero pressure. The minimum conductivity is Cahill's estimate of what vibrations alone would carry in the same solid fully disordered, at high temperature, and isn't the crystal's.", "An elastically stable crystal can still have unstable vibrations.", "The remaining notes are on the crystal's structure and ground state.", "The gap in r²SCAN is typically 20 to 30% too narrow, by our tests."], "caution": "The crystal's structure or ground state is in some doubt; see the notes after the results.", "structure": {"cell": {"a": 5.471, "b": 5.535, "c": 7.757, "alpha": 89.87, "beta": 89.9, "gamma": 89.79}, "sites": [["Ca", "1a", 0, 0, 0], ["Ca", "1a", 0.496, 0.4152, 0.4827], ["La", "1a", 0.0098, 0.9339, 0.4813], ["La", "1a", 0.5153, 0.4963, 0.0036], ["Mg", "1a", 0.505, 0.9598, 0.2416], ["Ti", "1a", 0.0053, 0.4599, 0.244], ["Ti", "1a", 0.0151, 0.4632, 0.7406], ["Ti", "1a", 0.5139, 0.9675, 0.7452], ["O", "1a", 0.0736, 0.4408, 0.9878], ["O", "1a", 0.2115, 0.1801, 0.2764], ["O", "1a", 0.2186, 0.1783, 0.7038], ["O", "1a", 0.2862, 0.6606, 0.2832], ["O", "1a", 0.2864, 0.6674, 0.6991], ["O", "1a", 0.4233, 0.94, 0.981], ["O", "1a", 0.5734, 0.9784, 0.5029], ["O", "1a", 0.7216, 0.2417, 0.7828], ["O", "1a", 0.7271, 0.2529, 0.2081], ["O", "1a", 0.7921, 0.7446, 0.7837], ["O", "1a", 0.8045, 0.7418, 0.2008], ["O", "1a", 0.9239, 0.4716, 0.4962]], "relaxed_in": "r²SCAN", "starting_structure": "a calculated one from the Materials Project"}, "values": {"bulk_modulus_GPa": 159, "shear_modulus_GPa": 92.0, "young_modulus_GPa": 231, "poisson_ratio": 0.26, "elastically_stable": true, "elastic_constants_GPa": {"C11": 294, "C12": 94.1, "C13": 114, "C22": 244, "C23": 98.5, "C33": 296, "C44": 108, "C55": 103, "C66": 78.6, "C14": -3.3, "C15": 0.0, "C16": -7.8, "C24": -10.9, "C25": -2.5, "C26": -10.8, "C34": -3.6, "C35": -0.9, "C36": -1.4, "C45": -1.0, "C46": -1.2, "C56": -1.6}, "density_g_per_cm3": 5.08, "hydrostatic_bulk_modulus_GPa": 158, "bulk_modulus_bounds_GPa": [158, 161], "shear_modulus_bounds_GPa": [91.0, 93.0], "universal_anisotropy_index": 0.13, "bulk_over_shear_modulus": 1.73, "young_moduli_along_x_y_z_GPa": [235, 197, 233], "linear_compressibilities_along_x_y_z_per_TPa": [1.87, 2.71, 1.77], "longitudinal_sound_speed_km_per_s": 7.45, "transverse_sound_speed_km_per_s": 4.26, "mean_sound_speed_km_per_s": 4.73, "debye_temperature_K": 620, "minimum_lattice_thermal_conductivity_W_per_m_K": 1.7}, "ground_state": {"method": "r²SCAN", "program": "dft", "energy_above_hull_meV_per_atom": 14, "magnetic_order": "none"}, "notes_on_the_results": {"notes": ["The remaining notes are on the crystal's structure and ground state.", "Learned potentials relaxed some other structures of this formula and put them higher, and DFT didn't calculate them, so one may still be lower."]}, "run_times": {"this_property": ["r²SCAN relaxation in a fixed cell for the elastic constants, 4 runs (20 atoms, 84 k-points): from 25 s (5 steps) to 40 s (6 steps) on 16 vCPUs (AMD EPYC), summing to 2.2 min.", "r²SCAN relaxation in a fixed cell for the elastic constants, 3 runs (20 atoms, 84 k-points): from 4 s (5 steps) to 6 s (6 steps) on one H100 GPU, summing to 15 s.", "r²SCAN relaxation in a fixed cell for the elastic constants, 6 runs (20 atoms, 84 k-points, 6 steps): 1.7 to 5.4 min each on 4 vCPUs, summing to 17 min.", "Together these used 1.7 vCPU-hours and 15 s of an H100."]}}